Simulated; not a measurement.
{"formula": "Sr4SeS3", "space_group": "C2/m", "property": "point defect", "of": {"defect": "interstitial Se"}, "method": {"name": "r²SCAN+rVV10 supercell at one k-point, searched from several starting structures in PBEsol, corrected for its size, and set against HSE06's band edges", "program": "VASP 6.6.1, with our DFT code for the band edges and the permittivity, and pydefect 0.10.1 for the correction"}, "notes": ["Charges from +2 to −2 were calculated, in a supercell of 48 atoms whose images lie 11.4 Å apart. There, at one mean-value k-point, away from Γ, VASP relaxed 47 defect structures with PBEsol, and then, with r²SCAN+rVV10, the best at each charge that the defect held. A relaxation stops, often at its first step in the second functional, once it is predicted to gain under 4 meV more in the first or 8 meV in the second, and that gain is counted. One that runs out of steps may have up to 50 meV left. The size correction (after Kumagai and Oba) uses a static permittivity of 10.3.", "The remaining notes are on the crystal's structure and ground state.", "The gap in r²SCAN+rVV10 is typically 20 to 30% too narrow, by our tests."], "values": {"host_band_gap_eV": 3.27, "stable_charges": [2, 1, 0, -2], "transition_levels": [{"charges": "+2/+1", "above_valence_band_eV": 0.01, "below_conduction_band_eV": 3.27}, {"charges": "+1/0", "above_valence_band_eV": 0.39, "below_conduction_band_eV": 2.89}, {"charges": "0/-2", "above_valence_band_eV": 3.14, "below_conduction_band_eV": 0.13}], "formation_energy_with_fermi_level_at_valence_band_top_eV": {"+2": 1.22, "+1": 1.23, "0": 1.61, "-1": 5.22, "-2": 7.9}, "formation_energy_with_fermi_level_in_mid_gap_eV": 1.61, "growth_for_these_energies": {"favours_the_defect": "most", "chemical_potentials_from_elements_at_0_K_eV": {"Se": 0.0}, "in_equilibrium_with": ["the phases into which the crystal would decompose, in its place", "elemental Se"]}, "opposite_growth": {"chemical_potentials_from_elements_at_0_K_eV": {"Se": -4.78}, "in_equilibrium_with": ["the phases into which the crystal would decompose, in its place", "elemental Sr", "solid SrSe from the Materials Project"], "adds_to_formation_energy_eV": 4.78}, "unpaired_electrons": {"+2": 0, "+1": 1, "0": 0, "-2": 0}}, "structure": {"cell": {"a": 14.241, "b": 4.293, "c": 7.44, "beta": 100.04}, "sites": [["Sr", "4i", 0.1255, 0, 0.3804], ["Sr", "4i", 0.3714, 0, 0.129], ["Se", "2a", 0, 0, 0], ["S", "2d", 0, 0.5, 0.5], ["S", "4i", 0.2514, 0, 0.7491]], "relaxed_in": "r²SCAN+rVV10", "starting_structure": "a calculated one from the Materials Project"}, "ground_state": {"method": "r²SCAN+rVV10", "program": "our DFT code", "energy_above_hull_meV_per_atom": 5, "magnetic_order": "none"}, "notes_on_the_results": {"notes": ["Aligned by the mean electrostatic potential, HSE06's valence-band top lies 0.37 eV below r²SCAN+rVV10's, and its conduction-band bottom 0.21 eV above r²SCAN+rVV10's, whose gap is 2.70 eV with the supercell's settings. Unless it is said below, a deep level stays put while those edges move, so its depth changes by that edge's shift.", "The level (0/−2) takes more than one electron at once (negative U), and there the charge −1 lies 0.47 eV higher.", "At a charge of −2, it has 6 Sr at 2.90 to 3.30 Å and 1 S at 3.10 Å, and one S atom has moved 2.7 Å away from it. At a charge of 0, it has 6 Sr at 3.03 to 3.11 Å, and one S atom has moved 3.8 Å away from it. At a charge of +1, with one unpaired electron and 57% of the atoms' spin on two S, it has 6 Sr at 3.05 to 3.13 Å and 1 S at 3.54 Å, and one S atom has moved 3.6 Å away from it. At a charge of +2, it has 1 S at 2.41 Å, 2 Se at 2.56 Å and 1 Sr at 2.78 Å, and one Sr atom has moved 0.8 Å away from it.", "These energies put the crystal 5 meV per atom above its competing phases of other formulas, which is within the functional's error, so it is taken as level with them, which narrows the chemical potentials' range or fixes them.", "At a charge of −2 the defect can capture a hole from the valence-band top, which frees 2.67 eV. Its luminescence isn't settled, since the defect has no clear centre, which the size correction needs for a change of charge with the atoms held, so these numbers are only for information. The atoms then move, and give 1.02 eV to phonons, so the emission peaks at 1.65 eV. Of that relaxation, 0.33 eV is the correction for the cell's size, mostly for the ions' polarisation beyond it. The motion and its forces are only those within the cell. By the forces that set off that motion, the phonons' mean energy is 17 meV, and so the Huang–Rhys factor is 61. That makes the band 0.31 eV wide at half its height in the cold, and 0.55 eV at 300 K. The two states' parabolas cross 0.67 eV up, which is the classical barrier to capture without light. Any error in HSE06's gap passes into these energies. This capture is at the level (−1/−2), 2.67 eV above the valence-band top and 0.60 eV below the conduction-band bottom. That isn't among the levels above, since the state at a charge of −1 misses being stable by 0.47 eV where it comes nearest. In that state, with one unpaired electron and 80% of the atoms' spin on one S and one Se, it has 1 S at 2.60 Å and 3 Sr at 2.92 to 2.98 Å, and one S atom has moved 2.2 Å away from it. Stiff modes rule the phonons' mean energy, so the Huang–Rhys factor is a lower bound. In our tests in GaN, this method's emission peaks were 0.15 to 0.9 eV too low.", "That near the valence-band top, and at so high a charge, (+2/+1) may not lie in the gap at all, given the error of the correction for the cell's size. That near the conduction-band bottom, and at so high a charge, (0/−2) may not lie in the gap at all, given the error of the correction for the cell's size. At charges of +2, 0 and −2, 13 of the structures began with this Se exchanged with a nearby S. Low-lying results were relaxed at neighbouring charges too. The promising ones were relaxed with r²SCAN+rVV10 too, and were to count only where they lay over 0.05 eV below the best other structure. In VASP's runs with r²SCAN+rVV10, those led to a lower structure than the rest of the search did, by 0.27 eV at +1, 0.36 eV at 0, 0.32 eV at −1 and 0.73 eV at −2. At +1, 0, −1 and −2 this Se has taken the place of one S, and lies 0.04 to 0.42 Å from that site. So the defect is there really Se on S's site, with an interstitial S 2.60 to 3.87 Å away. At +1 that S has 1 S at 2.03 Å. At 0 that S is bonded to one of the host's S, at 2.09 Å. No barrier between the forms was calculated, so a higher one may persist, with other levels. Not every stable charge has that form, and a level between two forms holds only in equilibrium, since the atoms have to change places. At +2 a structure with this Se on S's site and one with it as an ordinary interstitial are about equally low, so which of them the defect takes is uncertain. Once this Se has the site of one S, and that atom lies about 4.7 Å away or more, the two are taken as separate defects, and aren't counted here. Those may together cost less.", "Where this defect's charge is −2, an atom has left its site, or a carrier lies some way off, so the defect has no clear centre. The size correction's point charge is then put at whichever of several places, among the defect's parts, makes the correction largest. One point charge describes so extended a defect only roughly, so that energy and its levels are less sure.", "The level (+2/+1) lies inside r²SCAN's own valence band, and would leave the gap if it moved with that edge to HSE06's. The level (0/−2) lies inside r²SCAN's own conduction band, and would leave the gap if it moved with that edge to HSE06's. Each charge's spin was chosen at a k-point that splits degenerate levels, and in PBEsol unless another came close there, so a higher one may be the true one. Only its likeliest places were calculated, so a lower one may have been missed. Only the nearest neighbours are listed, so longer bonds may be left out. HSE06 often makes so wide a gap too narrow, by a few tenths of an eV or, in the widest, by over 2 eV, so levels may lie further from one edge or both than is given, and one just inside the true gap may be missed. The edges' error also passes into the formation energies of charged states, and of those with a shallow or localised carrier."], "on_the_method": {"known_error": "This sort of defect wasn't checked systematically, but donors' levels deeper than 0.1 eV were 0.4 eV from measured ones on average, and anion vacancies' 0.6 eV; formation energies were 0.5 eV off for Schottky and Frenkel pairs, nearly all in halides, and a like calculation of neutral oxygen vacancies was 0.8 eV off."}}, "run_times": {"this_property": ["Our DFT code, r²SCAN single point, 2 runs (8 atoms): 8 s (48 k-points) and 12 s (200 k-points) on 4 vCPUs (AMD EPYC).", "Our DFT code, r²SCAN single point with band energies, 3 runs (8 atoms, 48 k-points): from 8 s (bands at 15 k-points) to 19 s (bands at 97 k-points) on 4 vCPUs (AMD EPYC), summing to 37 s.", "Our DFT code, HSE06 single point (8 atoms, 48 k-points): 23 s on 16 vCPUs (AMD EPYC).", "Our DFT code, r²SCAN single point with band energies (8 atoms, 80 k-points, bands at 4 k-points): 8 s on 4 vCPUs (AMD EPYC 9R45).", "Our DFT code, r²SCAN DFPT Γ-point phonons, permittivity and Born charges with their ground state (8 atoms, 48 k-points, further k-points of its own for the field's response): 2.2 min on 4 vCPUs (Intel Xeon Platinum 8488C).", "pydefect, finite-size charge corrections, 41 runs: 1 to 4 s each on 4 vCPUs, summing to 96 s.", "Its runs, timed or not, include those on the perfect crystal, and any on an element, but not those behind its hull of competing phases."]}}